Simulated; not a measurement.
{"material": "amorphous SiO₂/largely crystalline HfO₂ with an oxide layer of 75% Ho and 25% Ce", "family": "dipole layers between amorphous silica and largely crystalline hafnia", "design": {"dopant": "Ho", "codopant": "Ce", "share": 25}, "added_cations_1e14_per_cm2": {"Ce": 1.81, "Ho": 5.44}, "method": "Learned potentials made this structure. NEP89 quenched the two films, and PET-MAD relaxed them, and then, with every mass set to 25 u, melted the middle of the stack at 5000 K, held it at 3200 K for 4.5 ps, cooled it to 1400 K in 9 ps and then to 100 K, and relaxed it. r²SCAN in our DFT code at 500 eV (PAW, Γ point, dipole correction) then relaxed it for up to 12 steps, towards 0.12 eV/Å. Atoms tagged 0 stayed where the potentials put them, and those tagged 2 moved as one body. The undoped stacks' and crystalline oxides' values were calculated beforehand in our DFT code, with the same PAW files. A threshold shift is the vacuum step of a blank, which is the same stack with a layer of HfO₂, less this stack's. The learned potential is poor for open 4f shells, so it melted Y in place of Ho, and only the DFT relaxation tells the two apart. There Ho is trivalent, with its 4f electrons held in the core, so their levels are left out of the gap.", "check_against_measurements": "This method missed its check: for six elements, differences between mean shifts were 0.32 V off, where 0.25 was allowed and predicting no change gives 0.44. That supports a large change's direction, and not its size. The other quantities are unchecked. No measured shift was compared for Ce. No measured shift was compared for Ho.", "limits": "There is no silicon channel, gate metal or fixed charge, and the layer was put at the interface by hand. The potentials have no explicit long-range electrostatics. PET-MAD's energies favour large dipoles more than r²SCAN's do, so it probably exaggerates differences between layers. The slab's free faces can set its gap. The melt's height is fixed by an assumed volume for each oxide, which the added thickness mostly repeats.", "note": "This is one small glass. Its step scatters from glass to glass by 0.6 to 1.2 V, depending on the layer, so only the mean of many is a prediction. A state's shares are as our DFT code divides it among the atoms, and another division would give other shares.", "caution": "Some of these results are doubtful; see the notes after them.", "zero_of_the_shifts": "The blank only adds HfO₂ to HfO₂, which should shift nothing, yet its vacuum step lies 0.26 ± 0.05 V from that of the stack with no layer, for an unknown cause. So the zero of these shifts is unsure by about that much, and those from the blank were mostly more negative than the measured ones.", "threshold_shift_of_all_cells_V": {"mean": -0.411, "standard_error": 0.067, "cells": 126, "mean_from_the_stack_with_no_layer": -0.133}, "r2SCAN": {"vacuum_step_hafnia_less_silica_eV": -0.285, "slab_gap_eV": 1.578, "highest_filled_state_shares": {"Si": 0.0, "O": 0.94, "Hf": 0.06, "Ho": 0.0, "Ce": 0.01}, "lowest_empty_state_shares": {"Si": 0.0, "O": 0.05, "Hf": 0.0, "Ho": 0.0, "Ce": 0.95}, "threshold_shift_V": -0.676, "largest_force_left_eV_per_angstrom": 0.052, "dopants": {"Ce": {"effective_coordination_number": 5.06, "oxygen_bond_angstrom": 2.256, "share_of_its_oxygens_on_Si": 0.12, "share_of_its_oxygens_on_Hf": 0.62}, "Ho": {"effective_coordination_number": 5.62, "oxygen_bond_angstrom": 2.264, "share_of_its_oxygens_on_Si": 0.26, "share_of_its_oxygens_on_Hf": 0.67}}, "Si_O_Si_bridges": 45, "oxygens_on_one_Si": 6, "O_O_bonds": 0}, "structure_from_the_learned_potentials": {"cell_angstrom": [10.5, 10.5, 29.0], "elements": "Si O Si O O Si Si O Si O O O O Si O Si O O O O Si O Si O O Si Si Si O O O O Si O O Si O O O Si O O O Si O Si O O O O O O O Si Si O O O O O O O Si Si Si O Si O O Si O O Hf Hf Hf Hf Hf O O O Hf Hf O Hf Hf O O O O O O Hf O O O O O O Hf Hf O Hf O O O O O O Hf O O O Hf O Hf O Hf Hf O O O O O Hf O Hf O O O O O Hf Hf O Hf Hf O O O O O O O O Ho Ho O Ho O O O O Ce Ho O Ho O Ce O O O O O O Ho", "tags": "111100101001000000000101111000010101001010100010101100110001111111110011222122222111221121121212111112121112121222121121221212121221122121112122111111111111111111111", "positions_angstrom": [[7.954, 5.21, 8.664], [4.069, 2.546, 12.677], [1.274, 1.541, 11.401], [10.443, 1.392, 12.367], [0.617, 8.298, 5.663], [5.634, 7.336, 8.343], [4.87, 2.363, 11.293], [6.863, 6.361, 8.793], [0.387, 8.179, 11.482], [8.092, 10.269, 7.739], [0.619, 5.64, 5.798], [4.686, 7.799, 9.666], [3.835, 1.949, 5.172], [0.667, 4.243, 6.628], [4.625, 6.351, 7.517], [8.202, 0.136, 6.144], [4.425, 3.103, 7.414], [7.179, 9.641, 5.332], [0.771, 4.534, 8.227], [8.822, 2.155, 8.373], [4.677, 1.736, 8.252], [4.171, 1.978, 9.845], [8.435, 2.931, 7.006], [2.695, 9.455, 9.602], [5.786, 3.708, 11.063], [1.223, 4.679, 11.663], [9.876, 0.114, 13.148], [1.352, 7.004, 6.258], [7.817, 1.752, 6.022], [5.42, 7.312, 5.171], [9.778, 3.491, 6.306], [0.136, 8.841, 10.037], [3.579, 0.453, 5.815], [9.6, 1.24, 19.625], [2.006, 3.444, 6.196], [3.495, 8.489, 10.637], [9.753, 10.49, 5.664], [1.272, 7.04, 7.892], [9.008, 6.178, 14.258], [5.799, 8.831, 5.737], [2.28, 4.567, 15.801], [2.869, 7.014, 5.71], [2.386, 0.63, 12.083], [7.788, 0.97, 8.787], [6.238, 1.427, 8.576], [0.658, 9.84, 6.16], [8.114, 4.348, 10.016], [2.009, 0.063, 5.606], [9.341, 6.072, 8.542], [0.725, 9.852, 7.769], [8.021, 0.558, 10.324], [8.239, 0.176, 12.904], [3.978, 0.544, 7.393], [3.627, 3.347, 6.018], [9.195, 5.834, 12.704], [0.918, 0.893, 9.929], [5.976, 8.555, 7.33], [4.214, 4.76, 5.419], [7.401, 4.099, 7.529], [2.321, 5.273, 12.668], [9.193, 7.884, 16.583], [4.172, 8.814, 12.062], [7.343, 4.01, 11.38], [0.452, 5.956, 8.844], [7.518, 1.091, 11.767], [2.02, 7.825, 11.482], [1.149, 9.917, 9.311], [7.658, 5.294, 12.347], [4.566, 9.791, 5.254], [4.319, 6.324, 5.914], [1.506, 3.145, 11.199], [0.967, 5.716, 10.364], [6.89, 4.419, 22.297], [9.477, 2.666, 23.396], [4.227, 9.668, 23.388], [0.166, 8.844, 15.844], [9.479, 9.666, 23.393], [8.33, 0.919, 23.821], [5.481, 6.167, 21.813], [2.759, 6.168, 22.008], [1.643, 4.419, 22.3], [5.042, 6.26, 19.691], [3.972, 3.072, 17.106], [0.499, 2.633, 19.722], [9.476, 6.165, 23.395], [5.521, 4.422, 23.772], [6.671, 0.982, 20.202], [1.58, 4.447, 20.073], [0.27, 7.921, 23.762], [1.141, 7.779, 20.088], [1.636, 1.008, 20.207], [1.643, 7.919, 22.292], [8.238, 4.823, 16.619], [8.329, 4.419, 23.824], [3.593, 8.997, 14.961], [0.27, 4.414, 23.77], [9.561, 4.121, 19.524], [8.868, 1.173, 16.865], [7.892, 4.742, 18.658], [0.369, 1.653, 16.205], [4.043, 9.297, 17.735], [6.892, 7.914, 22.294], [4.065, 7.932, 19.976], [2.756, 2.671, 22.012], [4.353, 1.043, 19.112], [0.107, 9.244, 12.679], [8.95, 9.376, 18.852], [0.232, 2.661, 21.814], [0.237, 6.045, 19.653], [8.011, 6.165, 22.002], [4.586, 6.373, 14.825], [5.478, 2.677, 21.812], [6.894, 0.919, 22.294], [2.756, 9.67, 22.0], [8.004, 0.67, 18.639], [5.519, 0.92, 23.761], [2.712, 4.558, 17.871], [5.139, 9.566, 19.634], [8.33, 7.912, 23.821], [6.109, 3.955, 14.94], [8.006, 2.67, 22.007], [3.08, 7.922, 23.819], [3.781, 6.29, 17.726], [4.227, 2.67, 23.398], [6.557, 9.772, 18.146], [1.641, 0.918, 22.294], [4.846, 1.3, 15.233], [3.08, 0.917, 23.819], [8.894, 6.543, 19.016], [0.229, 9.67, 21.808], [5.521, 7.919, 23.765], [4.418, 7.774, 16.409], [5.416, 2.693, 19.624], [3.079, 4.422, 23.829], [4.228, 6.169, 23.398], [7.662, 7.981, 18.095], [5.479, 9.664, 21.805], [6.612, 7.981, 20.058], [6.637, 4.414, 20.214], [4.173, 4.334, 19.455], [0.236, 6.164, 21.815], [0.909, 5.66, 17.788], [0.27, 0.914, 23.768], [8.003, 9.666, 22.012], [0.09, 5.337, 15.769], [6.886, 5.993, 15.139], [10.175, 0.049, 14.748], [0.474, 9.777, 19.516], [9.932, 3.164, 15.378], [6.962, 2.749, 18.156], [10.268, 4.652, 12.451], [5.87, 1.055, 11.774], [3.566, 0.789, 16.958], [2.96, 7.196, 13.592], [1.187, 7.356, 15.043], [7.716, 2.802, 15.926], [1.227, 2.629, 17.792], [3.951, 3.489, 14.859], [0.972, 10.108, 17.172], [6.446, 6.169, 18.236], [2.194, 1.522, 15.307], [9.724, 7.085, 11.803], [6.39, 7.81, 16.309], [7.915, 2.645, 12.052], [3.952, 0.201, 13.436]]}, "structure_after_r2SCAN": {"cell_angstrom": [10.5, 10.5, 29.0], "elements": "Si O Si O O Si Si O Si O O O O Si O Si O O O O Si O Si O O Si Si Si O O O O Si O O Si O O O Si O O O Si O Si O O O O O O O Si Si O O O O O O O Si Si Si O Si O O Si O O Hf Hf Hf Hf Hf O O O Hf Hf O Hf Hf O O O O O O Hf O O O O O O Hf Hf O Hf O O O O O O Hf O O O Hf O Hf O Hf Hf O O O O O Hf O Hf O O O O O Hf Hf O Hf Hf O O O O O O O O Ho Ho O Ho O O O O Ce Ho O Ho O Ce O O O O O O Ho", "tags": "111100101001000000000101111000010101001010100010101100110001111111110011222122222111221121121212111112121112121222121121221212121221122121112122111111111111111111111", "positions_angstrom": [[7.975, 5.229, 8.627], [4.08, 2.699, 12.517], [1.309, 1.713, 11.18], [10.363, 1.4, 11.916], [0.617, 8.298, 5.663], [5.634, 7.336, 8.343], [4.94, 2.477, 11.198], [6.863, 6.361, 8.793], [0.444, 8.358, 11.4], [8.092, 10.269, 7.739], [0.619, 5.64, 5.798], [4.694, 7.843, 9.634], [3.835, 1.949, 5.172], [0.667, 4.243, 6.628], [4.625, 6.351, 7.517], [8.202, 0.136, 6.144], [4.425, 3.103, 7.414], [7.179, 9.641, 5.332], [0.771, 4.534, 8.227], [8.822, 2.155, 8.373], [4.677, 1.736, 8.252], [4.184, 2.042, 9.81], [8.435, 2.931, 7.006], [2.773, 9.589, 9.483], [5.888, 3.801, 10.966], [1.382, 4.862, 11.612], [9.933, 0.249, 12.936], [1.352, 7.004, 6.258], [7.817, 1.752, 6.022], [5.42, 7.312, 5.171], [9.778, 3.491, 6.306], [0.189, 9.27, 10.116], [3.579, 0.453, 5.815], [9.965, 1.618, 19.179], [2.006, 3.444, 6.196], [3.519, 8.622, 10.544], [9.753, 10.49, 5.664], [1.272, 7.04, 7.892], [9.066, 6.59, 14.028], [5.799, 8.831, 5.737], [2.601, 4.886, 15.416], [2.869, 7.014, 5.71], [2.33, 0.756, 11.929], [7.788, 0.97, 8.787], [6.238, 1.427, 8.576], [0.658, 9.84, 6.16], [8.233, 4.334, 9.942], [2.009, 0.063, 5.606], [9.347, 6.106, 8.473], [0.725, 9.852, 7.769], [8.026, 0.588, 10.322], [8.284, 0.268, 12.876], [3.978, 0.544, 7.393], [3.627, 3.347, 6.018], [9.283, 6.097, 12.535], [1.162, 1.201, 9.623], [5.976, 8.555, 7.33], [4.214, 4.76, 5.419], [7.401, 4.099, 7.529], [2.633, 5.4, 12.447], [9.557, 8.33, 16.125], [4.185, 9.004, 11.952], [7.447, 4.085, 11.314], [0.449, 5.965, 8.815], [7.545, 1.175, 11.748], [2.053, 7.952, 11.328], [1.255, 10.139, 9.242], [7.821, 5.406, 12.18], [4.566, 9.791, 5.254], [4.319, 6.324, 5.914], [1.502, 3.316, 11.157], [1.026, 5.813, 10.3], [7.314, 4.82, 21.785], [9.902, 3.067, 22.884], [4.651, 10.069, 22.876], [0.582, 9.132, 15.352], [9.904, 10.067, 22.881], [8.755, 1.32, 23.309], [5.905, 6.568, 21.3], [3.183, 6.569, 21.496], [2.068, 4.82, 21.788], [5.474, 6.646, 19.188], [4.296, 3.45, 16.809], [0.85, 2.999, 19.235], [9.901, 6.566, 22.883], [5.945, 4.823, 23.26], [7.064, 1.417, 19.72], [1.972, 4.842, 19.52], [0.695, 8.322, 23.25], [1.51, 8.178, 19.555], [2.026, 1.387, 19.665], [2.068, 8.32, 21.78], [8.695, 5.088, 16.185], [8.753, 4.82, 23.312], [3.533, 9.208, 14.725], [0.694, 4.815, 23.257], [9.944, 4.52, 19.085], [9.207, 1.581, 16.432], [8.302, 5.111, 18.179], [0.666, 1.975, 15.758], [4.364, 9.726, 17.374], [7.317, 8.315, 21.781], [4.492, 8.299, 19.539], [3.181, 3.072, 21.5], [4.716, 1.435, 18.779], [0.127, 9.276, 12.726], [9.301, 9.777, 18.395], [0.656, 3.062, 21.302], [0.578, 6.461, 19.156], [8.435, 6.566, 21.49], [4.868, 6.687, 14.571], [5.902, 3.078, 21.3], [7.318, 1.32, 21.782], [3.18, 10.07, 21.488], [8.363, 1.074, 18.182], [5.944, 1.321, 23.248], [3.029, 4.966, 17.525], [5.52, 9.962, 19.186], [8.755, 8.313, 23.309], [6.382, 4.27, 14.646], [8.43, 3.072, 21.495], [3.504, 8.324, 23.307], [4.097, 6.692, 17.366], [4.651, 3.071, 22.886], [6.913, 10.201, 17.699], [2.065, 1.32, 21.782], [4.998, 1.527, 15.036], [3.504, 1.318, 23.307], [9.237, 6.935, 18.518], [0.653, 10.071, 21.296], [5.945, 8.32, 23.253], [4.662, 8.185, 16.073], [5.797, 3.111, 19.136], [3.504, 4.823, 23.317], [4.653, 6.57, 22.886], [8.024, 8.425, 17.606], [5.904, 10.066, 21.293], [7.006, 8.313, 19.51], [7.017, 4.85, 19.702], [4.557, 4.754, 19.046], [0.66, 6.565, 21.303], [1.226, 6.051, 17.296], [0.695, 1.315, 23.256], [8.427, 10.067, 21.499], [0.367, 5.607, 15.31], [7.097, 6.336, 15.076], [10.44, 0.414, 14.452], [0.816, 10.16, 19.028], [10.269, 3.454, 14.87], [7.322, 3.14, 17.667], [10.512, 5.024, 12.537], [5.907, 1.18, 11.719], [3.733, 1.217, 16.762], [3.199, 7.347, 13.354], [1.382, 7.476, 14.568], [8.097, 3.155, 15.456], [1.584, 2.958, 17.31], [4.255, 3.826, 14.558], [1.317, 10.418, 16.74], [6.828, 6.487, 17.562], [2.464, 1.741, 14.845], [9.743, 7.265, 11.493], [6.624, 8.333, 15.886], [7.962, 2.731, 12.059], [3.865, 0.48, 13.369]]}, "notes_on_the_results": {"known_limit": "Where our DFT code holds a lanthanide's 4f shell in the core, it uses pslibrary's PAW files with an added f projector. That projector was set by agreement with VASP, so a repeat in VASP isn't wholly independent. "}, "run_times": ["melt and quench of 2 cells with the learned potential PET-MAD, 64 runs (165 atoms): 2,097 to 5,542 s each on 4 vCPUs (AMD EPYC, Intel Xeon).", "r²SCAN relaxation in our DFT code, 128 runs (165 atoms): 341 to 6,477 s each on 16 vCPUs (AMD EPYC, Intel Xeon).", "HSE06 single point in our DFT code, 4 runs (165 atoms): 601 to 777 s each on 16 vCPUs (AMD EPYC)."]}